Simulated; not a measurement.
{"formula": "HfVIr", "space_group": "Imma", "property": "optical response and colour of a metal", "method": {"name": "r²SCAN", "program": "dft", "known_error": "In our tests on 21 metals, its reflectance near 633 nm missed the measured one by 4 percentage points in the median, but by 19 to 28 in copper, TiN and AuAl₂, and in an earlier test by 38 in VN."}, "notes": ["The spectrum is that of independent particles, without local fields or spin–orbit coupling. The free electrons' damping isn't calculated, but taken as 0.1 eV. The transitions between bands are smeared by 0.1 eV, and their lifetimes, which would smooth peaks and dips, are left out.", "A reflectance is a flat surface's at normal incidence, and the colour is that of its mirror reflection in daylight. They and ε are means over polarisations. The film is free-standing and has that mean ε, and the sunlight is AM1.5G. The sphere is far smaller than the wavelength, and a value for a range is a mean over photon energy.", "The lowest plasmon is taken as the first energy at which ε₁ rises through zero with an ε₂ under 2, or under 5 if that zero is sharp. The strongest peak of energy loss can lie far higher. Over 8 eV ε₁ often grazes zero, so the plasmon can be many eV wide, and another zero could have counted. Its energy hasn't been tested against measurement."], "values": {"unscreened_plasma_energy_of_free_electrons_eV": 4.1, "least_unscreened_plasma_energy_over_polarisations_eV": 3.55, "polarisation_of_plasmon_and_onset": "along a", "lowest_plasmon_eV": 16.7, "interband_onset_eV": null, "reflectance_percent": {"450 nm": 56, "550 nm": 57, "633 nm": 58, "650 nm": 58}, "permittivity_at_633_nm": {"ε1": 3.2, "ε2": 28}, "interband_ε2": {"0.5 eV": 56, "0.75 eV": 46, "1 eV": 36, "1.25 eV": 33, "1.5 eV": 36, "2 eV": 28, "3 eV": 20, "5 eV": 11}, "colour_CIELAB": {"L*": 80, "a*": 1, "b*": 2, "C*": 2}, "sunlight_absorbed_by_an_opaque_piece_percent": 41, "daylight_through_a_10_nm_film_percent": 17, "width_of_hyperbolic_range_eV": 0.0, "absorption_of_a_small_sphere_in_water_um2_per_um3": {"400 to 700 nm": 11, "700 to 1350 nm": 3.9}, "mean_interband_ε2_from_800_to_2500_nm": 40}, "structure": {"cell": {"a": 4.951, "b": 5.421, "c": 7.206}, "sites": [["Hf", "4e", 0, 0.25, 0.6221], ["V", "4c", 0.25, 0.25, 0.25], ["Ir", "4a", 0, 0, 0]], "relaxed_in": "r²SCAN", "starting_structure": "a calculated one, made by putting other elements into a structure from the Materials Project or the Crystallography Open Database and relaxing it with the learned potential PET-OMat"}, "ground_state": {"method": "r²SCAN", "program": "dft", "energy_above_hull_meV_per_atom": 0, "magnetic_order": "none"}, "notes_on_the_results": {"notes": ["The free electrons' plasma energy is 4.10 eV (4.6 along a, 3.5 along b and 4.1 along c). The plasmon is given for light polarised along a, where the crystal conducts best. That polarisation's ε₁ first rises through zero at 1.05 eV, but with an ε₂ of 34 that is too damped to count as a plasmon. The lowest zero that is sharp, or has little loss, is the plasmon at 16.70 eV.", "For light polarised along a, the ε₂ of the transitions between bands is already over 1 at 0.3 eV, the lowest energy that is looked at, so no onset is given. A clear window, in which it stays under 1 just above the plasmon, is looked for only where the plasmon lies under 5 eV.", "At 633 nm, by axis, ε is −5.9 + 29i along a, 10 + 27i along b and 5.2 + 27i along c. Depending on the polarisation, it reflects 63% along a, 54% along b and 56% along c, a contrast of 9 points.", "The absorption of a small sphere of it in water has no strong, clear peak between 0.5 and 5 eV, but rises to 48 μm² per μm³ by 5 eV. The sphere's plasmon needs ε₁ near −3.5 and a small ε₂.", "From 1.52 eV to 2.95 eV, ε₁ is negative for one polarisation and positive for another, and that is the widest of several such stretches. But to count as hyperbolic it has to be larger in size than ε₂ in both, and no such range is 0.05 eV wide. Within that stretch it comes nearest at 2.10 eV, where ε is −6.4 + 25i along a, 7.8 + 30i along b and 3.2 + 27i along c."]}, "run_times": {"this_property": ["r²SCAN single point with independent-particle optics (6 atoms, 576 k-points, 288-point k-mesh for the optics, 118 bands, k·p interpolation between the k-points): 2.0 min on 4 vCPUs (AMD EPYC)."]}}